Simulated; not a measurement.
{"material": "amorphous SiO₂/largely crystalline HfO₂ with an oxide layer of 50% In and 50% Sn", "family": "dipole layers between amorphous silica and largely crystalline hafnia", "design": {"dopant": "Sn", "codopant": "In", "share": 50}, "added_cations_1e14_per_cm2": {"In": 3.63, "Sn": 3.63}, "method": "Learned potentials made this structure. NEP89 quenched the two films, and PET-MAD relaxed them, and then, with every mass set to 25 u, melted the middle of the stack at 5000 K, held it at 3200 K for 4.5 ps, cooled it to 1400 K in 9 ps and then to 100 K, and relaxed it. r²SCAN at 500 eV (PAW, Γ point, dipole correction) then relaxed it for up to 12 steps, towards 0.12 eV/Å. Atoms tagged 0 stayed where the potentials put them, and those tagged 2 moved as one body. The undoped stacks' and crystalline oxides' values were calculated beforehand in the DFT code, with the same PAW files. A threshold shift is the vacuum step of a blank, which is the same stack with a layer of HfO₂, less this stack's.", "check_against_measurements": "This method missed its check: for six elements, differences between mean shifts were 0.32 V off, where 0.25 was allowed and predicting no change gives 0.44. That supports a large change's direction, and not its size. The other quantities are unchecked. No measured shift was compared for In. No measured shift was compared for Sn.", "limits": "There is no silicon channel, gate metal or fixed charge, and the layer was put at the interface by hand. The potentials have no explicit long-range electrostatics. PET-MAD's energies favour large dipoles more than r²SCAN's do, so it probably exaggerates differences between layers. The slab's free faces can set its gap. The melt's height is fixed by an assumed volume for each oxide, which the added thickness mostly repeats.", "note": "This is one small glass. Its step scatters from glass to glass by 0.6 to 1.2 V, depending on the layer, so only the mean of many is a prediction. A state's shares are as the DFT code divides it among the atoms, and another division would give other shares.", "zero_of_the_shifts": "The blank only adds HfO₂ to HfO₂, which should shift nothing, yet its vacuum step lies 0.26 ± 0.05 V from that of the stack with no layer, for an unknown cause. So the zero of these shifts is unsure by about that much, and those from the blank were mostly more negative than the measured ones. This layer's mean shift is negative from the blank and positive from the stack with no layer, so the calculation doesn't show which way it moves a threshold.", "threshold_shift_of_all_cells_V": {"mean": -0.106, "standard_error": 0.069, "cells": 125, "mean_from_the_stack_with_no_layer": 0.149}, "r2SCAN": {"vacuum_step_hafnia_less_silica_eV": -1.613, "slab_gap_eV": 2.986, "highest_filled_state_shares": {"O": 0.95, "Si": 0.0, "Hf": 0.04, "Sn": 0.0, "In": 0.01}, "lowest_empty_state_shares": {"O": 0.55, "Si": 0.01, "Hf": 0.08, "Sn": 0.17, "In": 0.18}, "threshold_shift_V": -0.027, "largest_force_left_eV_per_angstrom": 2.212, "dopants": {"In": {"effective_coordination_number": 4.53, "oxygen_bond_angstrom": 2.114, "share_of_its_oxygens_on_Si": 0.32, "share_of_its_oxygens_on_Hf": 0.68}, "Sn": {"effective_coordination_number": 5.34, "oxygen_bond_angstrom": 2.058, "share_of_its_oxygens_on_Si": 0.21, "share_of_its_oxygens_on_Hf": 0.68}}, "Si_O_Si_bridges": 43, "oxygens_on_one_Si": 10, "O_O_bonds": 0}, "HSE06_on_that_structure": {"vacuum_step_hafnia_less_silica_eV": -1.73, "slab_gap_eV": 4.031}, "structure_from_the_learned_potentials": {"cell_angstrom": [10.5, 10.5, 29.0], "elements": "O O Si O Si O Si O O O O Si O Si O O Si O O O O O O Si O O O O Si O O O Si Si Si O O Si O O Si O Si O O Si Si O O Si O Si Si O Si Si O O O O O O O O O O O Si O O Si Si O O Hf Hf O O O Hf Hf O O O O Hf Hf O Hf O Hf Hf O O O O O O O Hf Hf O O O O O O O O O Hf Hf O O O Hf Hf O O Hf O Hf O O O O Hf O Hf Hf O Hf Hf O O O O O Hf O Hf O O O O O O O O O O Sn O O In In O Sn In O O Sn In O Sn O", "tags": "0000110011101101010100000011000010000101101100111010111101000110010010101112212211121221222121112122111121111221121212222122211122211222121212211111111111111111111111", "positions_angstrom": [[2.664, 7.051, 7.649], [5.564, 3.476, 8.121], [6.219, 0.589, 7.151], [2.446, 10.055, 9.061], [4.898, 1.912, 11.416], [7.452, 0.538, 13.915], [6.163, 3.412, 6.62], [1.375, 8.033, 5.617], [9.763, 0.201, 15.211], [6.772, 6.558, 10.255], [10.07, 7.816, 12.319], [8.824, 4.387, 7.438], [5.376, 6.138, 12.449], [5.986, 1.172, 14.132], [7.292, 1.156, 8.263], [0.526, 5.596, 11.057], [5.41, 6.345, 6.127], [4.141, 6.926, 10.084], [6.736, 7.254, 5.818], [0.227, 10.394, 10.247], [0.376, 8.959, 7.868], [8.032, 5.595, 8.118], [9.531, 3.603, 8.679], [0.558, 3.048, 8.701], [3.46, 4.846, 8.699], [6.916, 9.828, 6.416], [5.554, 2.181, 12.914], [6.044, 1.152, 10.56], [0.179, 8.973, 6.27], [4.008, 6.889, 5.433], [3.392, 2.081, 8.721], [5.607, 4.732, 5.803], [1.245, 4.223, 11.5], [7.649, 8.38, 6.608], [3.836, 6.4, 8.576], [9.908, 4.815, 6.298], [5.872, 1.86, 6.154], [9.419, 0.38, 11.021], [5.21, 6.528, 7.725], [1.202, 8.012, 10.215], [9.935, 3.906, 13.956], [7.77, 8.082, 8.219], [5.47, 7.087, 11.061], [9.304, 7.057, 9.936], [9.162, 8.438, 5.971], [3.307, 0.58, 8.098], [7.938, 6.812, 9.169], [9.714, 0.5, 12.603], [0.393, 3.525, 12.71], [0.934, 4.253, 6.192], [2.704, 4.668, 12.055], [4.21, 3.451, 8.985], [7.456, 0.925, 9.862], [8.99, 2.582, 14.248], [1.024, 9.348, 9.307], [9.021, 0.946, 13.996], [0.987, 2.714, 5.571], [4.597, 3.28, 10.58], [1.383, 4.032, 7.722], [1.86, 5.415, 5.559], [4.829, 0.07, 7.847], [1.171, 3.196, 10.209], [8.128, 10.017, 10.44], [2.594, 0.757, 6.644], [7.766, 3.491, 6.639], [9.039, 5.254, 13.549], [0.278, 0.039, 5.763], [2.464, 6.873, 6.029], [5.566, 8.62, 11.471], [0.528, 1.597, 7.952], [0.04, 7.114, 10.938], [1.073, 1.298, 6.422], [4.834, 0.012, 14.254], [2.075, 2.309, 16.05], [5.579, 5.219, 19.249], [2.258, 8.708, 23.147], [0.787, 8.711, 21.753], [3.518, 8.06, 13.671], [8.758, 8.719, 21.546], [2.26, 1.706, 23.146], [4.785, 5.738, 16.382], [10.027, 6.862, 19.991], [9.198, 3.618, 17.517], [1.112, 10.459, 23.567], [5.42, 3.924, 17.397], [2.259, 5.204, 23.144], [10.176, 3.457, 22.031], [2.137, 7.159, 19.146], [7.512, 5.21, 23.131], [3.557, 6.957, 23.516], [4.922, 6.959, 22.041], [9.184, 1.771, 19.186], [3.556, 10.457, 23.522], [7.41, 4.48, 18.997], [0.053, 1.392, 17.661], [4.873, 10.463, 19.936], [8.759, 1.709, 21.549], [2.296, 10.432, 19.428], [0.79, 5.207, 21.748], [4.92, 10.458, 22.043], [9.245, 5.22, 19.024], [8.227, 7.457, 14.812], [9.751, 10.494, 19.884], [8.926, 6.882, 17.763], [3.504, 8.712, 21.561], [2.081, 3.132, 18.962], [7.652, 9.08, 18.357], [10.01, 3.479, 19.926], [6.158, 6.519, 17.727], [6.034, 8.71, 21.747], [4.923, 3.458, 22.04], [7.296, 7.798, 16.662], [0.437, 8.9, 17.97], [6.036, 1.707, 21.754], [6.867, 4.842, 15.539], [10.177, 6.959, 22.029], [3.391, 8.773, 19.454], [8.809, 6.962, 23.499], [6.366, 10.456, 23.565], [7.511, 8.71, 23.132], [8.762, 5.21, 21.546], [2.503, 5.033, 19.576], [1.112, 3.459, 23.567], [8.807, 10.461, 23.509], [3.508, 1.705, 21.56], [6.017, 2.085, 15.507], [9.342, 8.605, 19.237], [1.354, 6.159, 13.898], [7.514, 1.707, 23.136], [10.174, 10.461, 22.034], [3.556, 3.454, 23.516], [3.2, 5.943, 13.502], [7.228, 3.35, 16.82], [6.036, 5.21, 21.746], [6.367, 3.462, 23.562], [1.114, 6.956, 23.562], [4.812, 6.935, 20.007], [8.807, 3.46, 23.502], [1.328, 7.101, 17.2], [3.508, 5.204, 21.56], [4.205, 8.906, 15.635], [0.79, 1.71, 21.751], [6.368, 6.96, 23.56], [6.212, 9.484, 16.263], [3.715, 5.358, 18.146], [4.413, 1.391, 17.747], [4.264, 8.89, 17.72], [8.732, 1.791, 10.479], [3.082, 7.025, 16.21], [0.845, 5.2, 18.004], [0.141, 4.288, 15.355], [0.703, 3.304, 17.028], [3.658, 0.894, 11.596], [0.347, 8.004, 15.692], [4.076, 9.599, 12.414], [6.967, 6.034, 13.845], [4.517, 3.579, 19.972], [10.101, 7.041, 14.121], [5.999, 10.492, 18.101], [7.467, 1.631, 18.167], [3.938, 4.633, 14.916], [0.7, 10.305, 16.497], [4.042, 2.665, 16.146], [5.598, 7.229, 15.278], [3.394, 1.595, 19.446], [2.479, 9.918, 15.875]]}, "structure_after_r2SCAN": {"cell_angstrom": [10.5, 10.5, 29.0], "elements": "O O Si O Si O Si O O O O Si O Si O O Si O O O O O O Si O O O O Si O O O Si Si Si O O Si O O Si O Si O O Si Si O O Si O Si Si O Si Si O O O O O O O O O O O Si O O Si Si O O Hf Hf O O O Hf Hf O O O O Hf Hf O Hf O Hf Hf O O O O O O O Hf Hf O O O O O O O O O Hf Hf O O O Hf Hf O O Hf O Hf O O O O Hf O Hf Hf O Hf Hf O O O O O Hf O Hf O O O O O O O O O O Sn O O In In O Sn In O O Sn In O Sn O", "tags": "0000110011101101010100000011000010000101101100111010111101000110010010101112212211121221222121112122111121111221121212222122211122211222121212211111111111111111111111", "positions_angstrom": [[2.664, 7.051, 7.649], [5.564, 3.476, 8.121], [6.219, 0.589, 7.151], [2.446, 10.055, 9.061], [4.909, 1.939, 11.358], [7.389, 0.473, 13.955], [6.163, 3.412, 6.62], [1.375, 8.033, 5.617], [9.756, 0.171, 15.27], [6.787, 6.58, 10.26], [9.923, 7.775, 12.155], [8.824, 4.387, 7.438], [5.246, 6.131, 12.324], [5.915, 1.119, 14.064], [7.292, 1.156, 8.263], [0.515, 5.549, 10.94], [5.41, 6.345, 6.127], [4.115, 7.013, 10.045], [6.736, 7.254, 5.818], [0.204, 10.362, 10.266], [0.376, 8.959, 7.868], [8.032, 5.595, 8.118], [9.531, 3.603, 8.679], [0.558, 3.048, 8.701], [3.46, 4.846, 8.699], [6.916, 9.828, 6.416], [5.596, 2.158, 12.838], [5.994, 1.084, 10.506], [0.179, 8.973, 6.27], [4.008, 6.889, 5.433], [3.392, 2.081, 8.721], [5.607, 4.732, 5.803], [1.225, 4.187, 11.426], [7.649, 8.38, 6.608], [3.836, 6.4, 8.576], [9.908, 4.815, 6.298], [5.872, 1.86, 6.154], [9.383, 0.311, 11.052], [5.21, 6.528, 7.725], [1.221, 8.003, 10.201], [9.892, 3.784, 13.832], [7.77, 8.082, 8.219], [5.45, 7.12, 11.007], [9.357, 7.018, 9.798], [9.162, 8.438, 5.971], [3.307, 0.58, 8.098], [7.945, 6.814, 9.149], [9.645, 0.361, 12.642], [0.319, 3.448, 12.564], [0.934, 4.253, 6.192], [2.674, 4.618, 11.986], [4.21, 3.451, 8.985], [7.438, 0.896, 9.858], [8.968, 2.488, 14.2], [1.016, 9.347, 9.303], [8.991, 0.845, 14.049], [0.987, 2.714, 5.571], [4.657, 3.32, 10.558], [1.383, 4.032, 7.722], [1.86, 5.415, 5.559], [4.829, 0.07, 7.847], [1.2, 3.133, 10.176], [8.1, 9.975, 10.412], [2.594, 0.757, 6.644], [7.766, 3.491, 6.639], [8.915, 5.087, 13.476], [0.278, 0.039, 5.763], [2.464, 6.873, 6.029], [5.597, 8.644, 11.442], [0.528, 1.597, 7.952], [0.041, 7.069, 10.838], [1.073, 1.298, 6.422], [4.629, 0.07, 14.086], [1.828, 2.014, 16.127], [5.298, 5.316, 19.004], [1.893, 8.826, 22.876], [0.423, 8.829, 21.483], [3.365, 8.146, 13.357], [8.394, 8.837, 21.276], [1.895, 1.824, 22.876], [4.581, 5.712, 16.133], [9.736, 6.968, 19.726], [8.939, 3.91, 17.135], [0.747, 10.577, 23.297], [5.134, 3.972, 17.205], [1.894, 5.322, 22.874], [9.811, 3.575, 21.761], [1.86, 7.36, 18.914], [7.148, 5.328, 22.86], [3.192, 7.075, 23.246], [4.557, 7.077, 21.77], [8.853, 1.871, 19.074], [3.191, 10.575, 23.251], [7.131, 4.555, 18.74], [-0.285, 1.656, 17.594], [4.508, 10.589, 19.644], [8.394, 1.827, 21.278], [2.043, 10.622, 18.705], [0.426, 5.325, 21.478], [4.555, 10.576, 21.773], [8.963, 5.356, 18.704], [7.969, 7.445, 14.499], [9.46, 10.586, 19.653], [8.51, 7.003, 17.583], [3.14, 8.83, 21.29], [1.836, 3.313, 18.681], [7.354, 9.209, 18.05], [9.698, 3.606, 19.665], [5.891, 6.566, 17.471], [5.669, 8.828, 21.477], [4.558, 3.576, 21.77], [7.039, 7.834, 16.375], [0.082, 9.032, 17.665], [5.672, 1.825, 21.484], [6.565, 4.825, 15.317], [9.813, 7.077, 21.759], [3.213, 8.877, 19.154], [8.444, 7.08, 23.228], [6.001, 10.574, 23.295], [7.146, 8.828, 22.862], [8.397, 5.328, 21.275], [2.136, 5.328, 19.271], [0.747, 3.577, 23.297], [8.443, 10.579, 23.239], [3.143, 1.823, 21.29], [5.87, 2.06, 15.407], [9.062, 8.692, 18.919], [1.19, 6.209, 13.535], [7.149, 1.825, 22.866], [9.809, 10.579, 21.763], [3.192, 3.572, 23.246], [3.04, 5.987, 13.377], [6.986, 3.423, 16.684], [5.672, 5.328, 21.476], [6.002, 3.58, 23.291], [0.75, 7.074, 23.292], [4.493, 7.064, 19.738], [8.442, 3.578, 23.232], [1.306, 7.42, 16.797], [3.143, 5.322, 21.29], [4.021, 8.838, 15.293], [0.425, 1.828, 21.481], [6.003, 7.078, 23.29], [5.922, 9.51, 15.974], [3.445, 5.516, 17.899], [4.178, 1.432, 17.415], [4.035, 8.757, 17.437], [8.698, 1.738, 10.533], [2.934, 6.889, 15.644], [0.642, 5.412, 17.77], [0.285, 4.191, 15.118], [0.486, 3.434, 16.891], [3.598, 1.01, 11.506], [-0.066, 7.438, 15.622], [3.991, 9.661, 12.118], [6.815, 5.928, 13.636], [4.271, 3.612, 19.702], [9.866, 6.893, 13.889], [5.762, 10.587, 17.775], [7.19, 1.733, 17.982], [3.69, 4.482, 14.734], [0.755, 10.668, 16.677], [3.806, 2.669, 15.793], [5.403, 7.22, 15.015], [3.184, 1.788, 19.112], [2.024, 9.3, 15.922]]}, "run_times": ["melt and quench of 2 cells with the learned potential PET-MAD, 64 runs (166 atoms): 2,500 to 6,075 s each on 4 vCPUs (AMD EPYC, Intel Xeon).", "r²SCAN relaxation, 127 runs (166 atoms): 131 to 1,155 s each on 16 vCPUs (AMD EPYC, Intel Xeon).", "HSE06 single point, 4 runs (166 atoms): 437 to 1,219 s each on 16 vCPUs (AMD EPYC, Intel Xeon)."]}